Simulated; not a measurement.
{"formula": "Tl2Al2Sb2O7", "space_group": "P-3m1", "property": "Bader charges", "method": {"name": "r²SCAN, with Bader's analysis of the density", "program": "our DFT code", "known_error": "In our tests on over 100 crystals, our DFT code's and VASP's mean charges of an element differed by 0.01 e in the median, and by about 0.3 e at most, in perchlorates, where our DFT code's match a calculation with all the electrons."}, "notes": ["Sites are numbered by element in the order of the structure's list, and are given only where an element's atoms differ by 0.05 e or more.", "A Bader charge is not an oxidation state: in a salt it's usually smaller, and in an alloy it also counts how the atoms share the space.", "Our own script averages the atoms' charges, and gives any maximum of the density on a bond between two like atoms of a non-metal or metalloid to those atoms.", "The values leave out spin–orbit coupling.", "The remaining notes are on the crystal's structure and ground state.", "The gap in r²SCAN is typically 20 to 30% too narrow, by our tests."], "values": {"mean_charges_e": {"Tl": 0.79, "Al": 2.57, "Sb": 1.86, "O": -1.49}, "charges_of_unlike_sites_e": {"O1": -1.71, "O2": -1.45}, "mean_basin_volumes_Å3": {"Tl": 28.2, "Al": 3.5, "Sb": 25.1, "O": 17.1}}, "structure": {"cell": {"a": 5.686, "c": 8.345}, "sites": [["Tl", "2d", "1/3", "2/3", 0.4082], ["Al", "2c", 0, 0, 0.205], ["Sb", "2d", "1/3", "2/3", 0.8481], ["O", "1a", 0, 0, 0], ["O", "6i", 0.168, 0.832, 0.7193]], "relaxed_in": "r²SCAN", "starting_structure": "a calculated one, made by putting other elements into a structure from the Materials Project or the Crystallography Open Database and relaxing it with the learned potential PET-OMat"}, "ground_state": {"method": "r²SCAN", "program": "our DFT code", "energy_above_hull_meV_per_atom": 12, "magnetic_order": "none"}, "run_times": {"this_property": ["Our DFT code, r²SCAN single point with Bader charges (13 atoms, 240 k-points): 16 s on 4 vCPUs (Intel Xeon)."]}}